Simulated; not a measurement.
{"formula": "SrCaAu4In2", "space_group": "R-3m", "property": "relaxed structure and formation energy", "method": {"name": "r²SCAN", "program": "dft", "known_error": "On alloys and other crystals with few anions or none in our tests, it missed measured formation enthalpies by 0.05 eV per atom and volumes by 1.5% on average. Its competing phases and elements may have used any of our builds. Put on one zero, their energies agreed within 0.13 meV per atom in nine of ten, but about one magnetic run in fifty ended in another state."}, "notes": ["The values with spin–orbit coupling rest on a further run, with no atom moved. All the others leave it out.", "The hull is built from a list of measured and predicted phases of these elements, in the same method. Most of those were relaxed by a learned potential and then loosely by DFT, which in a few left the potential's cell as it was.", "In our tests the cohesive energies of 22 transition metals missed by 0.4 eV per atom on average, and a compound carries its elements' errors in proportion.", "The states at the Fermi level are averaged over about 0.1 eV.", "A label such as Au1 counts that element's sites, in the structure's order.", "The formation energy is relative to fcc Sr (ferromagnetic in r²SCAN, unlike the real metal; the moments lower that metal by about 8 meV per Sr atom), fcc Ca, fcc Au and tetragonal In.", "Our list of phases has no other structure of this formula, so none was compared."], "caution": "Some of these results are doubtful; see the notes after them.", "values": {"formation_energy_eV_per_atom": -0.626, "energy_above_hull_meV_per_atom": 63, "cohesive_energy_eV_per_atom": 3.42, "band_gap_eV": 0.0, "states_at_fermi_level_per_eV_per_atom": 0.4, "unenhanced_sommerfeld_coefficient_mJ_per_K2_per_mol_of_atoms": 0.94, "density_g_per_cm3": 10.0, "volume_Å3_per_atom": 23.78, "magnetic_order": "none", "formation_energy_with_spin_orbit_eV_per_atom": -0.625, "band_gap_with_spin_orbit_eV": 0.0, "states_at_fermi_level_with_spin_orbit_per_eV_per_atom": 0.4, "dimensions_of_bonding": 3, "is_polar": false, "nearest_neighbours_Å": {"Au–In": 2.84, "Ca–Au": 3.02, "Sr–Au": 3.29}, "neighbours": {"Sr": "8 Au (2 at 3.29 and 6 at 3.30 Å) and 6 In at 3.76 Å", "Ca": "8 Au (2 at 3.02 and 6 at 3.16 Å) and 6 In at 3.57 Å", "Au1": "3 In at 2.84 Å, 3 Au at 3.12 Å, 3 Ca at 3.16 Å and 1 Sr at 3.29 Å", "Au2": "3 In at 2.85 Å, 1 Ca at 3.02 Å, 3 Au at 3.12 Å and 3 Sr at 3.30 Å", "In": "6 Au (3 at 2.84 and 3 at 2.85 Å), 3 Ca at 3.57 Å and 3 Sr at 3.76 Å"}, "lowest_mixture_of_other_formulas": [{"formula": "SrAu2In2", "space_group": "Pnma", "share_of_atoms": 0.365, "formation_energy_eV_per_atom": -0.641, "structure_is_from": "the Materials Project"}, {"formula": "Ca4Au10In3", "space_group": "Cmce", "share_of_atoms": 0.354, "formation_energy_eV_per_atom": -0.668, "structure_is_from": "the Materials Project"}, {"formula": "SrAu2", "space_group": "Imma", "share_of_atoms": 0.156, "formation_energy_eV_per_atom": -0.793, "structure_is_from": "the Materials Project"}, {"formula": "CaAuIn", "space_group": "Pnma", "share_of_atoms": 0.125, "formation_energy_eV_per_atom": -0.765, "structure_is_from": "the Materials Project"}], "energy_above_that_mixture_meV_per_atom": 63}, "structure": {"cell": {"a": 4.763, "c": 29.044}, "sites": [["Sr", "3a", 0, 0, 0], ["Ca", "3b", 0, 0, 0.5], ["Au", "6c", 0, 0, 0.1131], ["Au", "6c", 0, 0, 0.396], ["In", "6c", 0, 0, 0.2449]], "relaxed_in": "r²SCAN", "before_relaxation": {"source": "a calculated one from the Alexandria database", "space_group": "R-3m", "cell": {"a": 4.991, "c": 25.889}, "sites": [["Sr", "3a", 0, 0, 0], ["Ca", "3b", 0, 0, 0.5], ["Au", "6c", 0, 0, 0.1282], ["Au", "6c", 0, 0, 0.3863], ["In", "6c", 0, 0, 0.2466]]}}, "notes_on_the_results": {"notes": ["DFT reaches this structure both by itself and after a learned potential has taken the relaxation's first steps. No distortion of lower symmetry was looked for, except any that an order of spins or orbitals brings, so the crystal may be unstable against one.", "The crystal's relaxation moved far from the starting structure.", "No lower state came from starting with parallel spins."]}, "run_times": {"relaxation_and_ground_state": ["The learned potential PET-MAD, first guess at the structure, which DFT may not use (8 atoms): 10 s on 4 vCPUs (AMD EPYC).", "r²SCAN single point, 6 runs (8 atoms): from 8 s (50 k-points, spin-polarised) to 18 s (512 k-points) on 4 vCPUs (AMD EPYC), summing to 70 s.", "r²SCAN relaxation, 3 runs (8 atoms, 256 k-points): from 7 s (2 steps) to 14 s (9 steps) on 16 vCPUs (AMD EPYC), summing to 31 s.", "r²SCAN relaxation (8 atoms, 108 k-points, 5 steps): 11 s on 4 vCPUs (AMD EPYC).", "r²SCAN single point with band energies (8 atoms, 256 k-points, bands at 150 k-points): 11 s on 16 vCPUs (AMD EPYC).", "r²SCAN single point with density of states (8 atoms, 100 k-points, 800-point k-mesh for the density of states): 13 s on 4 vCPUs (AMD EPYC).", "r²SCAN+SOC single point with density of states (8 atoms, 100 k-points, 800-point k-mesh for the density of states): 19 s on 16 vCPUs (AMD EPYC).", "Together these used 23 vCPU-minutes."]}}